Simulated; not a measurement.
{"material": "amorphous SiO₂/largely crystalline HfO₂ with an oxide layer of U, at 3.6×10¹⁴ cations/cm²", "family": "thinner and thicker dipole layers between amorphous silica and largely crystalline hafnia", "design": {"dopant": "U", "codopant": null, "share": 50, "cations": 4}, "added_cations_1e14_per_cm2": {"U": 3.63}, "method": "Learned potentials made this structure. NEP89 quenched the two films, and PET-MAD relaxed them, and then, with every mass set to 25 u, melted the middle of the stack at 5000 K, held it at 3200 K for 4.5 ps, cooled it to 1400 K in 9 ps and then to 100 K, and relaxed it. r²SCAN at 500 eV (PAW, Γ point, dipole correction) then relaxed it for up to 12 steps, towards 0.12 eV/Å. Atoms tagged 0 stayed where the potentials put them, and those tagged 2 moved as one body. The undoped stacks' and crystalline oxides' values were calculated beforehand in the DFT code, with the same PAW files. A threshold shift is the vacuum step of a blank, which is the same stack with a layer of HfO₂, less this stack's. The blank's layer has as many cations as this one. What HSE06 adds to the blank is taken from a blank with eight. No cell was tested for whether bonds still join the silica to the hafnia.", "check_against_measurements": "At this dose the method failed its check. With La, Al and Y, mean shifts from the blank were 0.165 V off, where predicting no shift gives 0.166, though the three came out in the measured order. From the stack with no layer, which wasn't the check's zero, they were 0.05 V off. The measured values were interpolated or scaled from other doses, and the other elements and quantities are unchecked at this one. No measured shift was compared for U.", "limits": "There is no silicon channel, gate metal or fixed charge, and the layer was put at the interface by hand. The potentials have no explicit long-range electrostatics. PET-MAD's energies favour large dipoles more than r²SCAN's do, so it probably exaggerates differences between layers. The slab's free faces can set its gap. The melt's height is fixed by an assumed volume for each oxide, which the added thickness mostly repeats.", "note": "This is one small glass. Its step scatters from glass to glass by 0.6 to 1.2 V, depending on the layer, so only the mean of many is a prediction. A state's shares are as the DFT code divides it among the atoms, and another division would give other shares.", "zero_of_the_shifts": "The blank only adds HfO₂ to HfO₂, which should shift nothing, yet its vacuum step lies 0.21 ± 0.05 V from that of the stack with no layer, for an unknown cause. So the zero of these shifts is unsure by about that much, and those from the blank were mostly more negative than the measured ones.", "threshold_shift_of_all_cells_V": {"mean": -0.295, "standard_error": 0.068, "cells": 122, "mean_from_the_stack_with_no_layer": -0.094}, "r2SCAN": {"vacuum_step_hafnia_less_silica_eV": -0.54, "slab_gap_eV": 1.278, "highest_filled_state_shares": {"Si": 0.0, "O": 0.95, "Hf": 0.05, "U": 0.0}, "lowest_empty_state_shares": {"Si": 0.0, "O": 0.09, "Hf": 0.0, "U": 0.91}, "threshold_shift_V": -1.203, "largest_force_left_eV_per_angstrom": 0.092, "dopants": {"U": {"effective_coordination_number": 4.31, "oxygen_bond_angstrom": 1.999, "share_of_its_oxygens_on_Si": 0.32, "share_of_its_oxygens_on_Hf": 0.53}}, "Si_O_Si_bridges": 43, "oxygens_on_one_Si": 10, "O_O_bonds": 0}, "structure_from_the_learned_potentials": {"cell_angstrom": [10.5, 10.5, 29.0], "elements": "Si O O O O O O Si O Si O O Si O Si Si O O O O O O O Si O Si Si Si O Si O O Si O Si O O O Si Si O O O O O O Si Si O O O O O O Si Si O O O O O Si Si O O O O Si O Si O Si O Hf Hf O Hf Hf Hf O O Hf Hf O O Hf Hf O Hf O O O O O O O Hf O Hf Hf O O O Hf O O O O O O Hf O O Hf O O O Hf O O O Hf O O O Hf O Hf O O O O O O O Hf Hf O Hf Hf O O O O O O O U O O U O U U O O O O O O", "tags": "0001010101010001011001101010100111000001011010011110001100101100101111101222212122212212112121222111122122112211111112222221122111212121122121111111111111111111", "positions_angstrom": [[4.192, 7.309, 6.431], [10.113, 2.678, 7.107], [5.676, 0.878, 5.309], [4.068, 4.676, 12.342], [7.445, 2.252, 6.814], [6.171, 6.366, 12.496], [2.158, 2.069, 6.585], [5.724, 9.872, 11.232], [2.629, 6.923, 6.203], [10.381, 0.874, 11.872], [1.363, 6.406, 8.532], [2.018, 5.347, 10.84], [7.486, 5.762, 8.765], [6.693, 7.176, 8.652], [5.198, 10.013, 6.128], [8.147, 0.346, 9.897], [8.448, 8.192, 6.564], [7.816, 5.339, 10.287], [4.868, 9.906, 17.29], [10.499, 6.681, 6.164], [5.989, 3.708, 5.441], [3.02, 2.841, 10.881], [1.863, 7.936, 10.849], [3.377, 1.341, 7.381], [5.36, 6.183, 15.025], [1.363, 6.176, 6.904], [5.734, 10.053, 15.892], [5.959, 2.256, 6.191], [4.545, 0.219, 11.942], [1.162, 3.162, 7.267], [6.44, 9.789, 7.149], [2.98, 1.563, 13.694], [1.268, 6.58, 10.118], [9.072, 0.24, 11.185], [8.837, 1.728, 7.412], [5.156, 6.067, 6.072], [8.263, 9.516, 8.967], [6.666, 4.734, 7.811], [5.213, 7.354, 9.269], [10.406, 3.713, 13.054], [4.788, 8.552, 5.525], [4.768, 10.338, 14.619], [4.758, 6.144, 10.247], [4.737, 2.256, 7.291], [6.614, 0.441, 10.398], [1.644, 3.34, 8.823], [6.424, 5.077, 6.217], [3.786, 0.23, 13.386], [2.731, 9.462, 13.18], [2.309, 8.362, 16.221], [7.464, 6.119, 17.002], [8.926, 6.031, 8.082], [8.643, 1.626, 9.019], [3.774, 10.405, 6.797], [2.68, 4.173, 11.698], [9.009, 5.939, 11.243], [4.245, 7.67, 8.028], [7.83, 5.786, 5.716], [5.218, 8.69, 10.238], [1.404, 4.589, 6.58], [0.354, 10.249, 12.892], [2.395, 8.066, 12.393], [8.938, 6.659, 6.571], [8.978, 0.225, 6.799], [9.977, 2.219, 12.682], [2.813, 1.052, 8.878], [10.208, 6.5, 10.36], [2.049, 2.099, 9.837], [9.589, 4.733, 12.138], [4.73, 6.103, 11.9], [6.581, 9.23, 12.482], [8.029, 9.513, 7.357], [1.496, 2.489, 16.266], [9.523, 1.543, 23.264], [4.276, 9.376, 22.163], [0.777, 7.937, 23.688], [6.024, 1.541, 23.265], [2.595, 3.209, 14.875], [9.523, 6.792, 23.263], [10.251, 4.032, 14.609], [2.525, 8.26, 21.871], [7.773, 9.379, 22.166], [2.525, 6.789, 23.26], [4.386, 4.307, 20.062], [0.771, 5.496, 23.63], [0.774, 4.126, 22.162], [0.639, 2.894, 17.973], [7.769, 5.499, 23.637], [2.584, 1.201, 19.754], [0.665, 9.53, 20.081], [7.775, 2.691, 23.69], [0.373, 10.485, 15.688], [6.025, 3.012, 21.875], [3.906, 5.391, 17.457], [7.776, 7.94, 23.691], [4.274, 7.937, 23.689], [7.773, 4.129, 22.165], [2.542, 3.001, 18.834], [1.906, 6.351, 16.539], [6.021, 10.234, 19.391], [7.87, 9.784, 20.116], [2.524, 3.009, 21.87], [4.272, 2.688, 23.689], [5.91, 3.054, 19.657], [7.77, 0.25, 23.639], [9.512, 0.29, 21.68], [7.058, 1.472, 18.886], [8.582, 7.244, 12.057], [0.777, 2.688, 23.688], [2.52, 0.285, 21.678], [2.655, 5.087, 19.259], [7.718, 4.099, 20.058], [9.292, 9.454, 17.735], [9.121, 5.047, 15.865], [4.464, 3.273, 15.481], [0.707, 4.495, 20.046], [6.814, 0.742, 16.145], [0.775, 9.376, 22.162], [9.523, 8.264, 21.875], [6.02, 0.289, 21.679], [0.771, 0.247, 23.632], [4.274, 4.127, 22.162], [2.521, 5.535, 21.678], [6.572, 8.669, 15.586], [1.243, 4.894, 17.701], [6.025, 6.789, 23.264], [6.018, 5.538, 21.677], [3.183, 8.94, 18.072], [7.579, 3.692, 15.684], [2.421, 5.206, 15.071], [4.275, 0.246, 23.634], [4.216, 9.367, 19.896], [6.025, 8.262, 21.876], [2.26, 0.112, 18.188], [9.512, 5.539, 21.678], [7.758, 2.179, 17.08], [9.72, 0.148, 19.507], [9.524, 3.013, 21.875], [2.524, 1.54, 23.262], [9.367, 5.175, 19.556], [4.274, 5.495, 23.633], [2.461, 7.088, 18.612], [0.564, 1.715, 19.731], [9.317, 4.102, 17.744], [6.103, 3.535, 17.732], [9.527, 1.528, 17.725], [9.167, 6.975, 18.968], [7.351, 7.724, 13.644], [10.328, 6.768, 16.207], [8.996, 8.671, 14.558], [8.258, 7.925, 17.318], [8.128, 6.152, 14.477], [5.539, 4.832, 16.24], [0.606, 9.067, 14.668], [1.571, 3.801, 12.862], [1.17, 7.57, 13.408], [4.648, 1.484, 19.726], [3.751, 7.24, 12.501], [0.9, 1.328, 10.665], [6.67, 8.529, 18.323]]}, "structure_after_r2SCAN": {"cell_angstrom": [10.5, 10.5, 29.0], "elements": "Si O O O O O O Si O Si O O Si O Si Si O O O O O O O Si O Si Si Si O Si O O Si O Si O O O Si Si O O O O O O Si Si O O O O O O Si Si O O O O O Si Si O O O O Si O Si O Si O Hf Hf O Hf Hf Hf O O Hf Hf O O Hf Hf O Hf O O O O O O O Hf O Hf Hf O O O Hf O O O O O O Hf O O Hf O O O Hf O O O Hf O O O Hf O Hf O O O O O O O Hf Hf O Hf Hf O O O O O O O U O O U O U U O O O O O O", "tags": "0001010101010001011001101010100111000001011010011110001100101100101111101222212122212212112121222111122122112211111112222221122111212121122121111111111111111111", "positions_angstrom": [[4.192, 7.309, 6.431], [10.113, 2.678, 7.107], [5.676, 0.878, 5.309], [4.029, 4.651, 12.34], [7.445, 2.252, 6.814], [6.147, 6.303, 12.499], [2.158, 2.069, 6.585], [5.727, 9.852, 11.239], [2.629, 6.923, 6.203], [10.377, 0.851, 11.862], [1.363, 6.406, 8.532], [1.981, 5.328, 10.839], [7.486, 5.762, 8.765], [6.693, 7.176, 8.652], [5.198, 10.013, 6.128], [8.148, 0.341, 9.898], [8.448, 8.192, 6.564], [7.813, 5.339, 10.286], [4.76, 9.817, 17.266], [10.499, 6.681, 6.164], [5.989, 3.708, 5.441], [3.009, 2.83, 10.881], [1.876, 7.926, 10.824], [3.377, 1.341, 7.381], [5.277, 6.165, 15.04], [1.363, 6.176, 6.904], [5.658, 10.009, 15.898], [5.959, 2.256, 6.191], [4.54, 0.185, 11.95], [1.162, 3.162, 7.267], [6.44, 9.789, 7.149], [2.926, 1.522, 13.66], [1.253, 6.575, 10.114], [9.091, 0.192, 11.168], [8.837, 1.728, 7.412], [5.156, 6.067, 6.072], [8.263, 9.516, 8.967], [6.666, 4.734, 7.811], [5.213, 7.354, 9.269], [10.364, 3.68, 13.042], [4.788, 8.552, 5.525], [4.711, 10.311, 14.619], [4.757, 6.129, 10.235], [4.737, 2.256, 7.291], [6.62, 0.43, 10.419], [1.644, 3.34, 8.823], [6.424, 5.077, 6.217], [3.751, 0.197, 13.374], [2.707, 9.418, 13.168], [2.167, 8.301, 16.2], [7.404, 6.068, 16.996], [8.926, 6.031, 8.082], [8.643, 1.626, 9.019], [3.774, 10.405, 6.797], [2.64, 4.152, 11.697], [8.998, 5.936, 11.247], [4.245, 7.67, 8.028], [7.83, 5.786, 5.716], [5.213, 8.685, 10.235], [1.404, 4.589, 6.58], [0.34, 10.255, 12.932], [2.38, 8.028, 12.377], [8.938, 6.659, 6.571], [8.978, 0.225, 6.799], [9.927, 2.199, 12.635], [2.813, 1.052, 8.878], [10.192, 6.529, 10.378], [2.042, 2.091, 9.835], [9.576, 4.726, 12.134], [4.705, 6.063, 11.886], [6.579, 9.182, 12.476], [8.029, 9.513, 7.357], [1.443, 2.397, 16.248], [9.4, 1.472, 23.27], [4.152, 9.305, 22.169], [0.653, 7.866, 23.694], [5.901, 1.47, 23.271], [2.53, 3.146, 14.87], [9.4, 6.721, 23.269], [10.168, 3.948, 14.602], [2.402, 8.189, 21.877], [7.65, 9.308, 22.172], [2.401, 6.718, 23.266], [4.258, 4.234, 20.06], [0.647, 5.426, 23.636], [0.651, 4.055, 22.168], [0.555, 2.794, 17.946], [7.646, 5.428, 23.643], [2.471, 1.133, 19.775], [0.553, 9.462, 20.076], [7.652, 2.62, 23.696], [0.313, 10.4, 15.689], [5.901, 2.941, 21.881], [3.79, 5.321, 17.399], [7.652, 7.87, 23.697], [4.15, 7.866, 23.695], [7.649, 4.058, 22.17], [2.43, 2.931, 18.831], [1.846, 6.26, 16.55], [5.918, 10.179, 19.412], [7.75, 9.72, 20.121], [2.401, 2.938, 21.876], [4.149, 2.617, 23.695], [5.783, 2.989, 19.676], [7.646, 0.179, 23.645], [9.389, 0.219, 21.685], [6.952, 1.417, 18.901], [8.547, 7.22, 12.096], [0.653, 2.617, 23.694], [2.396, 0.214, 21.684], [2.523, 5.0, 19.286], [7.603, 4.018, 20.055], [9.236, 9.364, 17.768], [9.063, 4.962, 15.876], [4.408, 3.244, 15.448], [0.591, 4.412, 20.045], [6.729, 0.697, 16.173], [0.651, 9.305, 22.168], [9.399, 8.193, 21.881], [5.896, 0.218, 21.685], [0.647, 0.176, 23.638], [4.151, 4.056, 22.168], [2.397, 5.464, 21.683], [6.509, 8.641, 15.553], [1.126, 4.814, 17.69], [5.901, 6.718, 23.27], [5.895, 5.467, 21.683], [3.078, 8.884, 18.079], [7.462, 3.665, 15.7], [2.319, 5.134, 15.055], [4.151, 0.175, 23.64], [4.108, 9.284, 19.878], [5.902, 8.191, 21.881], [2.164, 0.056, 18.189], [9.388, 5.468, 21.684], [7.661, 2.141, 17.121], [9.613, 0.082, 19.529], [9.4, 2.942, 21.881], [2.401, 1.469, 23.268], [9.254, 5.076, 19.573], [4.15, 5.424, 23.639], [2.386, 7.001, 18.587], [0.459, 1.645, 19.724], [9.21, 3.994, 17.731], [5.998, 3.495, 17.753], [9.419, 1.441, 17.715], [9.068, 6.876, 18.957], [7.287, 7.663, 13.666], [10.229, 6.684, 16.208], [8.963, 8.582, 14.583], [8.217, 7.855, 17.317], [8.064, 6.087, 14.481], [5.467, 4.796, 16.251], [0.563, 9.002, 14.648], [1.526, 3.764, 12.851], [1.146, 7.519, 13.361], [4.536, 1.404, 19.722], [3.741, 7.21, 12.486], [0.908, 1.298, 10.665], [6.632, 8.505, 18.28]]}, "run_times": ["melt and quench of 2 cells with the learned potential PET-MAD, 64 runs (160 atoms): 1,976 to 4,891 s each on 4 vCPUs (AMD EPYC, Intel Xeon).", "r²SCAN relaxation, 128 runs (160 atoms): 357 to 4,882 s each on 16 vCPUs (AMD EPYC, Intel Xeon).", "HSE06 single point, 4 runs (160 atoms): 571 to 777 s each on 16 vCPUs (AMD EPYC)."]}